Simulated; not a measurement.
{"formula": "C12H26Cl4N2O2Pt", "space_group": "P-1", "property": "electric field gradients and quadrupole couplings", "method": {"name": "r²SCAN+rVV10", "program": "dft", "known_error": "In our tests on 74 crystals, 83 quadrupole couplings of various elements lay typically 10% from the measured ones, and within 25% four times in five, though small ones can be far off."}, "notes": ["The gradients are for atoms at rest. Vzz is the tensor's principal value of largest size. A coupling is the size of eQVzz/h, for the isotope's tabulated quadrupole moment Q (Stone, IAEA, INDC(NDS)-0833, 2021). A site's number counts its element's sites in the structure's order.", "Spin–orbit coupling is left out, which can move the gradients at and beside Pt. In our tests it moved some heavy elements' by next to nothing, and Bi's in Bi₂Se₃ by over half.", "Our tests had no ²H, and no ¹⁴N in a molecule. Where water or a CH₃, NH₃ or NH₄ group turns, a measured coupling is an average, and can be far smaller.", "The remaining notes are on the crystal's structure and ground state.", "In a crystal of molecules, the gap in r²SCAN+rVV10 was typically 35 to 45% narrower than by G₀W₀ in our tests."], "caution": "Some of these results are doubtful; see the notes after them.", "values": {"sites": {"N": {"Vzz_1e21_V_per_m2": -3.28, "asymmetry": 0.73, "isotope": "14N", "quadrupole_coupling_size_MHz": 1.62, "highest_NQR_line_MHz": 1.51}, "H1": {"Vzz_1e21_V_per_m2": 2.85, "asymmetry": 0.03, "isotope": "2H", "quadrupole_coupling_size_MHz": 0.197, "highest_NQR_line_MHz": 0.149}, "H2": {"Vzz_1e21_V_per_m2": 2.73, "asymmetry": 0.06, "isotope": "2H", "quadrupole_coupling_size_MHz": 0.189, "highest_NQR_line_MHz": 0.144}, "H3": {"Vzz_1e21_V_per_m2": 2.71, "asymmetry": 0.03, "isotope": "2H", "quadrupole_coupling_size_MHz": 0.187, "highest_NQR_line_MHz": 0.142}, "H4": {"Vzz_1e21_V_per_m2": 2.82, "asymmetry": 0.03, "isotope": "2H", "quadrupole_coupling_size_MHz": 0.195, "highest_NQR_line_MHz": 0.148}, "H5": {"Vzz_1e21_V_per_m2": 2.78, "asymmetry": 0.03, "isotope": "2H", "quadrupole_coupling_size_MHz": 0.192, "highest_NQR_line_MHz": 0.146}, "H6": {"Vzz_1e21_V_per_m2": 2.78, "asymmetry": 0.03, "isotope": "2H", "quadrupole_coupling_size_MHz": 0.192, "highest_NQR_line_MHz": 0.146}, "H7": {"Vzz_1e21_V_per_m2": 2.76, "asymmetry": 0.05, "isotope": "2H", "quadrupole_coupling_size_MHz": 0.19, "highest_NQR_line_MHz": 0.145}, "H8": {"Vzz_1e21_V_per_m2": 3.54, "asymmetry": 0.13, "isotope": "2H", "quadrupole_coupling_size_MHz": 0.245, "highest_NQR_line_MHz": 0.192}, "H9": {"Vzz_1e21_V_per_m2": 2.82, "asymmetry": 0.04, "isotope": "2H", "quadrupole_coupling_size_MHz": 0.195, "highest_NQR_line_MHz": 0.148}, "H10": {"Vzz_1e21_V_per_m2": 2.81, "asymmetry": 0.02, "isotope": "2H", "quadrupole_coupling_size_MHz": 0.194, "highest_NQR_line_MHz": 0.147}, "H11": {"Vzz_1e21_V_per_m2": 2.79, "asymmetry": 0.03, "isotope": "2H", "quadrupole_coupling_size_MHz": 0.193, "highest_NQR_line_MHz": 0.146}, "H12": {"Vzz_1e21_V_per_m2": 2.53, "asymmetry": 0.07, "isotope": "2H", "quadrupole_coupling_size_MHz": 0.175, "highest_NQR_line_MHz": 0.134}, "H13": {"Vzz_1e21_V_per_m2": 2.72, "asymmetry": 0.02, "isotope": "2H", "quadrupole_coupling_size_MHz": 0.188, "highest_NQR_line_MHz": 0.142}, "Pt": {"Vzz_1e21_V_per_m2": null}, "C1": {"Vzz_1e21_V_per_m2": 1.44, "asymmetry": 0.98}, "C2": {"Vzz_1e21_V_per_m2": 1.18, "asymmetry": 0.29}, "C3": {"Vzz_1e21_V_per_m2": -3.77, "asymmetry": 0.66}, "C4": {"Vzz_1e21_V_per_m2": 0.84, "asymmetry": 0.73}, "C5": {"Vzz_1e21_V_per_m2": 0.78, "asymmetry": 0.36}, "C6": {"Vzz_1e21_V_per_m2": 5.34, "asymmetry": 0.13}, "O": {"Vzz_1e21_V_per_m2": 15.7, "asymmetry": 0.41, "isotope": "17O", "quadrupole_coupling_size_MHz": 9.73, "highest_NQR_line_MHz": 2.83}, "Cl1": {"Vzz_1e21_V_per_m2": 28.5, "asymmetry": 0.03, "Vzz_axis": "towards a neighbouring Pt", "isotope": "35Cl", "quadrupole_coupling_size_MHz": 56.3, "highest_NQR_line_MHz": 28.2}, "Cl2": {"Vzz_1e21_V_per_m2": 28.5, "asymmetry": 0.05, "Vzz_axis": "towards a neighbouring Pt", "isotope": "35Cl", "quadrupole_coupling_size_MHz": 56.2, "highest_NQR_line_MHz": 28.1}}}, "structure": {"cell": {"a": 6.228, "b": 8.05, "c": 10.455, "alpha": 91.18, "beta": 106.13, "gamma": 107.02}, "sites": [["N", "2i", 0.1661, 0.1004, 0.8652], ["H", "2i", 0.0508, 0.3382, 0.4538], ["H", "2i", 0.1525, 0.1675, 0.2872], ["H", "2i", 0.1318, 0.0594, 0.4303], ["H", "2i", 0.2132, 0.8337, 0.5657], ["H", "2i", 0.171, 0.7168, 0.7026], ["H", "2i", 0.196, 0.5555, 0.2902], ["H", "2i", 0.2537, 0.4334, 0.8014], ["H", "2i", 0.3014, 0.209, 0.9102], ["H", "2i", 0.3109, 0.4829, 0.6476], ["H", "2i", 0.2838, 0.7843, 0.3358], ["H", "2i", 0.4287, 0.6523, 0.439], ["H", "2i", 0.4331, 0.7242, 0.1548], ["H", "2i", 0.5315, 0.5725, 0.8008], ["Pt", "1a", 0, 0, 0], ["C", "2i", 0.0319, 0.1039, 0.3418], ["C", "2i", 0.0834, 0.7697, 0.6154], ["C", "2i", 0.1466, 0.0544, 0.7426], ["C", "2i", 0.3877, 0.4562, 0.7493], ["C", "2i", 0.3462, 0.6711, 0.3357], ["C", "2i", 0.4823, 0.304, 0.7451], ["O", "2i", 0.2879, 0.1459, 0.678], ["Cl", "2i", 0.011, 0.7168, 0.9563], ["Cl", "2i", 0.3765, 0.0677, 0.1492]], "relaxed_in": "r²SCAN+rVV10", "starting_structure": "a measured one from the Crystallography Open Database"}, "ground_state": {"method": "r²SCAN+rVV10", "program": "dft", "energy_above_hull_meV_per_atom": 141, "magnetic_order": "none"}, "notes_on_the_results": {"notes": ["In 10²¹ V/m², Vzz comes out as −18.7 (asymmetry 0.16) at Pt. That isn't given as a value, since it's what is left of large parts that cancel, on which our codes have disagreed.", "By Löwdin's projections, Cl1's p orbital along the axis of Vzz holds 1.51 electrons, and the two across it 1.97 each on average; Cl2's p orbital along the axis of Vzz holds 1.51 electrons, and the two across it 1.97 each on average. These counts move charge from anions to cations, so they compare only between sites with like neighbours, and to about 0.03 electron. In our tests such counts followed large changes of a gradient, but not always those of about 10%.", "Where the asymmetry is near 1, Vzz's sign and axis say little.", "The remaining notes are on the crystal's structure and ground state.", "The crystal's relaxation moved far from the starting structure.", "Its volume ends 6% smaller than in the measured structure from which it began. The calculation leaves out thermal and zero-point expansion."]}, "run_times": {"this_property": ["r²SCAN+rVV10 single point with electric field gradients (47 atoms, 90 k-points): 19 s on 16 vCPUs (AMD EPYC).", "r²SCAN+rVV10 single point (47 atoms, 90 k-points): 34 s on 16 vCPUs (AMD EPYC).", "Together these used 14 vCPU-minutes."]}}